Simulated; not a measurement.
{"formula": "MgPt5Ag2", "space_group": "I4/mmm", "property": "electric field gradients and quadrupole couplings", "method": {"name": "r²SCAN", "program": "dft", "known_error": "These runs use's own PAW data, which differ from the ground state's."}, "notes": ["The gradients are for atoms at rest. Vzz is the tensor's principal value of largest size. A coupling is the size of eQVzz/h, for the isotope's tabulated quadrupole moment Q (Stone, IAEA, INDC(NDS)-0833, 2021). A site's number counts its element's sites in the structure's order.", "Spin–orbit coupling is left out, which can move the gradients at and beside Pt. In our tests it moved some heavy elements' by next to nothing, and Bi's in Bi₂Se₃ by over half."], "caution": "Some of these results are doubtful; see the notes after them.", "structure": {"cell": {"a": 3.961, "c": 15.988}, "sites": [["Mg", "2a", 0, 0, 0], ["Pt", "2b", 0, 0, 0.5], ["Pt", "8g", 0, 0.5, 0.1192], ["Ag", "4e", 0, 0, 0.2507]], "relaxed_in": "r²SCAN", "starting_structure": "a calculated one from the Alexandria database"}, "values": {"sites": {"Mg": {"Vzz_1e21_V_per_m2": -0.34, "asymmetry": 0.0, "isotope": "25Mg", "quadrupole_coupling_size_MHz": 1.62, "highest_NQR_line_MHz": 0.486}, "Pt1": {"Vzz_1e21_V_per_m2": -3.24, "asymmetry": 0.0, "Vzz_axis": "along c"}, "Pt2": {"Vzz_1e21_V_per_m2": -5.04, "asymmetry": 0.38, "Vzz_axis": "at right angles to c"}, "Ag": {"Vzz_1e21_V_per_m2": -2.32, "asymmetry": 0.0}}}, "ground_state": {"method": "r²SCAN", "program": "dft", "energy_above_hull_meV_per_atom": 50, "magnetic_order": "none"}, "notes_on_the_results": {"notes": ["By Löwdin's projections in the DFT code, Pt1's d orbitals hold 9.04 electrons, and dxy + dx²−y² − (dxz + dyz)/2 − dz² is +0.17, with z along the axis of Vzz; Pt2's d orbitals hold 9.15 electrons, and dxy + dx²−y² − (dxz + dyz)/2 − dz² is +0.13, with z along the axis of Vzz. These counts move charge from anions to cations, so they compare only between sites with like neighbours, and to about 0.03 electron. A positive imbalance makes Vzz more positive, but uneven p orbitals, which aren't counted, often outweigh it.", "The gradient at Pt1 and Pt2 is what is left of large parts that cancel.", "At Mg and Ag, a coarser mesh of k-points may change the gradient by up to a quarter, or by 0.04 × 10²¹ V/m² where it is small.", "We haven't compared a gradient at Pt1 and Pt2 with measurement, so the known error doesn't cover it."]}, "run_times": {"this_property": ["r²SCAN single point with electric field gradients (8 atoms, 3,087 k-points): 47 s on 4 vCPUs (Intel Xeon).", "r²SCAN single point with electric field gradients on a coarser k-mesh as a check (8 atoms, 1,600 k-points): 67 s on 4 vCPUs (Intel Xeon).", "r²SCAN single point (8 atoms, 800 k-points): 18 s on 4 vCPUs (AMD EPYC).", "Together these used 8.8 vCPU-minutes."]}}